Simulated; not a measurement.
{"formula": "Rb4Ag3Cl10", "space_group": "I4/mmm", "property": "optical response and colour of a metal", "method": {"name": "r²SCAN+rVV10", "program": "dft", "known_error": "In our tests on 21 metals, its reflectance near 633 nm missed the measured one by 4 percentage points in the median, but by 19 to 28 in copper, TiN and AuAl₂, and in an earlier test by 38 in VN."}, "notes": ["The spectrum is that of independent particles, without local fields or spin–orbit coupling. The free electrons' damping isn't calculated, but taken as 0.1 eV. The transitions between bands are smeared by 0.1 eV, and their lifetimes, which would smooth peaks and dips, are left out.", "A reflectance is a flat surface's at normal incidence, and the colour is that of its mirror reflection in daylight. They and ε are means over polarisations. The film is free-standing and has that mean ε, and the sunlight is AM1.5G. The sphere is far smaller than the wavelength, and a value for a range is a mean over photon energy. The dip is the lowest clear local minimum from 390 to 750 nm, and its place is only rough.", "The lowest plasmon is taken as the first energy at which ε₁ rises through zero with an ε₂ under 2, or under 5 if that zero is sharp. The strongest peak of energy loss can lie far higher."], "caution": "Some of these results are doubtful; see the notes after them.", "values": {"unscreened_plasma_energy_of_free_electrons_eV": 2.45, "least_unscreened_plasma_energy_over_polarisations_eV": 0.28, "polarisation_of_plasmon_and_onset": "across c", "lowest_plasmon_eV": 2.06, "interband_onset_eV": null, "width_of_clear_window_above_plasmon_eV": 3.56, "reflectance_percent": {"450 nm": 2, "550 nm": 8, "633 nm": 23, "650 nm": 28}, "permittivity_at_633_nm": {"ε1": -0.17, "ε2": 0.98}, "dip_in_reflectance": {"wavelength_nm": 420, "reflectance_percent": 1}, "interband_ε2": {"0.5 eV": 25, "0.75 eV": 17, "1 eV": 2.7, "1.25 eV": 2.7, "1.5 eV": 1.2, "2 eV": 0.88, "3 eV": 0.19, "5 eV": 0.03}, "plasmonic_quality_−ε1/ε2_at_633_nm": 0.17, "colour_CIELAB": {"L*": 37, "a*": 17, "b*": 38, "C*": 42}, "sunlight_absorbed_by_an_opaque_piece_percent": 59, "daylight_through_a_10_nm_film_percent": 91, "width_of_hyperbolic_range_eV": 0.08, "absorption_of_a_small_sphere_in_water_um2_per_um3": {"400 to 700 nm": 11, "700 to 1350 nm": 40}, "mean_interband_ε2_from_800_to_2500_nm": 8.1}, "structure": {"cell": {"a": 5.044, "c": 36.155}, "sites": [["Rb", "4e", 0, 0, 0.3002], ["Rb", "4e", 0, 0, 0.4318], ["Ag", "2a", 0, 0, 0], ["Ag", "4e", 0, 0, 0.1399], ["Cl", "4c", 0, 0.5, 0], ["Cl", "4e", 0, 0, 0.0694], ["Cl", "4e", 0, 0, 0.2109], ["Cl", "8g", 0, 0.5, 0.1371]], "relaxed_in": "r²SCAN+rVV10", "starting_structure": "a calculated one from the Alexandria database"}, "ground_state": {"method": "r²SCAN+rVV10", "program": "dft", "energy_above_hull_meV_per_atom": 4, "magnetic_order": "none"}, "notes_on_the_results": {"notes": ["The free electrons' plasma energy is 2.45 eV (3.0 across c and 0.3 along c). The plasmon is given for light polarised across c, where the crystal conducts best. With the transitions between bands, the lowest plasmon lies at 2.06 eV, where that polarisation's ε₁ rises through zero and ε₂, with the free electrons' part, is 1.1. By axis, the lowest plasmons are: 2.06 eV across c and 2.00 eV along c.", "Up to 8 eV, the mean ε₂ of the transitions between bands has a local peak of 24 at 0.5 eV. For light polarised across c, the ε₂ of the transitions between bands is already over 1 at 0.3 eV, the lowest energy that is looked at, so no onset is given. But it falls under 1 higher up. Counting only energies below 5 eV, it stays there longest from 2.05 eV, and that stretch ends at 5.62 eV. It stays under 1 from the plasmon up to 5.62 eV, which is a clear window of 3.56 eV.", "At 633 nm, depending on the polarisation, it reflects 20% across c and 29% along c, a contrast of 10 points by the unrounded values.", "Between 0.5 and 5 eV, a small sphere of it in water absorbs with its most prominent peak at 1.38 eV, where its cross-section for each volume is 91 μm² per μm³ and ε is −3.2 + 1.2i for the polarisation that absorbs most. The sphere's plasmon needs ε₁ near −3.5 and a small ε₂.", "From 0.3 eV, the lowest energy that is looked at, to 0.38 eV the crystal is hyperbolic: ε₁ is negative for one polarisation and positive for another, and in both larger in size than ε₂. The loss matters least at 0.30 eV, where ε is −74 + 35i across c and 48 + 22i along c. Its upper end is set by the positive ε₁, and just beyond it ε is 40 + 44i along c.", "Along the direction that has next to no free electrons, ε₁ is negative near 1.0 eV, just above a strong transition between bands. Local fields would move that resonance up, and its lifetime, which the smearing here gives no far tail, would weaken it. So a contrast, a colour or a hyperbolic range that rests on it is unreliable.", "The remaining notes are on the crystal's structure and ground state.", "By the formula's charges, there are holes on its Ag or its anions, which r²SCAN+rVV10 may spread too far. So the real crystal may have moments or a gap, as most other salts with such holes do in our calculations."]}, "run_times": {"this_property": ["r²SCAN+rVV10 single point with independent-particle optics (17 atoms, 144 k-points, 209 bands, k·p interpolation between the k-points): 63 s on 16 vCPUs (Intel Xeon)."]}}